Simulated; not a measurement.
{"reaction": "[Ce(H₂O)₉]⁴⁺ + C₂H₄NO₂⁻ ⇌ [Ce(C₂H₅NO₂)(OH)(H₂O)₅]³⁺ + 3 H₂O", "what": "Binding of C₂H₄NO₂⁻, to give Ce(IV) with 1 × glycinate, at a net charge of +3", "ligand": {"name": "glycinate", "as_a_neutral_molecule": "C₂H₅NO₂", "SMILES_without_its_movable_protons,_and_with_its_donors_numbered": "[NH2:1]CC([O-:2])=[O:3]"}, "about": "An equilibrium in water at 25 °C and infinite dilution, of the sort that decides what wet etches, cleans and polishes dissolve and keep in solution. A complex here has one central atom, and is given in its lowest form found, with whatever number of bound waters that has. Ions and ligands are crossed to fill series, so many of these species would really precipitate, polymerise or react further, or form too slowly to be seen, and none of that is considered.", "series": ["Binding of C₂H₄NO₂⁻, to give M(IV) with 1 × glycinate, at a net charge of +3", "Binding of L, with a charge of −1, to give Ce(IV) with 1 × L, at a net charge of +3", "Binding of C₂H₄NO₂⁻, to give Ce(IV) with n × glycinate, at a net charge of +4 − n"], "method": {"solvent": "There are two models of the water, both inside a continuum. The fuller one gives each solute 12 explicit outer waters, beyond any that are bound to its centre. The other has no outer waters. The continuum has no hydrogen bonds, and hydrates small or highly charged ions too weakly, so without outer waters a reaction that neutralises charge is often too favourable by many powers of ten.", "structures": "The learned potential OrbMol-v2, with a cheap continuum and corrections from DFT, searched the number of bound waters, the donors, the protons' places, the shape and the conformation. The lowest forms were then relaxed in B3LYP-D4 by PySCF, in C-PCM water with SMD's radii, with def2-SVP on H to F, def2-TZVP on heavier atoms (less the main groups' f functions), and diffuse functions on N, chalcogens and halogens. They were ranked by their free energy in ωB97M-V, the main method, less 8 kJ/mol for each bound water, which is our estimate of its gain from outer waters. The lowest was given outer waters, as were any close second and any likely form with one or two more bound waters, which may last only among outer ones. The lowest of those was then taken, by that method and the potential's vibrations, or by DFT's own where those were in doubt. It's used in every method. The model with no outer waters uses the form from which that cluster was begun, which needn't be its own lowest. Except under its clusters, a species is described below as it is with no outer waters.", "outer_waters": "The learned potential searched about 250 arrangements of the outer waters on that form, and B3LYP-D4 relaxed the whole of the likeliest cluster in which the solute keeps its protons and ligands. Its vibrations are from one-sided differences of DFT's forces, less the potential's estimate of their anharmonic error. A solute X has the chemical potential of X(H₂O)₁₂, less that of (H₂O)₁₂ at a twelfth of the liquid's concentration. One minimum so stands for the liquid's many arrangements. Bound waters may come off as it relaxes, which leaves more than 12 outer ones, and those further ones are subtracted at water's own chemical potential. The solute's conformation isn't searched again among the waters, so it may keep an inner hydrogen bond that they would really open. A free ligand, or an ion with only water's ligands, usually has the mean of two or three independent searches. Any CCSD(T) value with outer waters is ωB97M-V's, plus what CCSD(T) changes in the reaction without them, in which each proton is for this counted as H₃O⁺ less H₂O. There is none if a species has another form among the waters.", "free_energies": "All methods share the terms for nuclear motion: a rigid rotor with B3LYP-D4's unscaled harmonic vibrations, from differences of its forces, with Grimme's free-rotor entropy for modes under about 100 cm⁻¹. Small imaginary wavenumbers, which waters' nearly free turns often give, count as real. The terms include the spin's multiplicity and the symmetry number, which for a complex and its clusters is that of its donors on the nearest ideal polyhedron, halved if it's chiral and its ligand isn't. A linear complex has the whole molecule's, if that is larger. Other forms, conformers and orbital degeneracy aren't counted. Solutes are at 1 mol/L, and water is the pure liquid.", "stand_ins": "So it searched again, with a closed-shell element standing in for the centre, for the outer waters of [Ce(H₂O)₉]⁴⁺, and for the forms and outer waters of [Ce(C₂H₅NO₂)(OH)(H₂O)₅]³⁺. DFT relaxed both results with the real element, and the second was taken if it was clearly lower or a new form.", "energies": "Final energies are single points by PySCF, in the def2-TZVPD basis with density fitting, in SMD's continuum of water at 25 °C, with SMD18's radii for Br and I and at least 2 Å for each metal. Elements past Kr have def2's scalar-relativistic core potentials, and there is no other relativity, no spin–orbit coupling and no counterpoise correction. The second continuum is C-PCM, with 1.2 times the van der Waals radii (1.32 Å for H, and at least 2.4 Å for metals) and no surface tensions. The values in a vacuum are on the same structures. There most ions with two or more negative charges don't bind their last electrons, which only the basis holds in. Ce has def2-TZVP, with no diffuse functions.", "water": "With outer waters, a water molecule's chemical potential is the step from (H₂O)₁₂ to (H₂O)₁₃, by the means of about 16 searches of each. Without them, it's that of one molecule in the continuum, at 55.34 mol/L.", "properties": "Charges, spins and Wiberg's bond orders are of ωB97M-V's orbitals in SMD, in intrinsic atomic orbitals that are built on the free atoms' Hartree–Fock orbitals. The frontier levels are that calculation's too, where the lowest empty one is often a diffuse state, and the dipole is about the centre of mass.", "tests": "Of 464 species that were searched again with twice the starts, 13 came out over 14 kJ/mol lower with outer waters, which is 2.5 powers of ten in a constant, and 13 as much higher. The largest fall was 25 kJ/mol. Of 925 searches of outer waters on ions that had several, 1 ended over 25 kJ/mol above their middle one, or the lower of two. Such a stray is left out, but wouldn't be noticed in a complex with a ligand, which nearly always has only one. In 189 reactions with no outer waters, ωB97M-V/def2-QZVPPD was 2.9 kJ/mol from the main method on average (4.2% of their free energies' mean size). In 189 reactions with no outer waters, ωB97M-V by Psi4 was 0.9 kJ/mol from the main method on average (1.3% of their free energies' mean size).", "runs": "The runs below include those on rival forms, whose warnings needn't apply to the forms that are used."}, "results": [{"model": "with 12 outer waters", "equation": "[Ce(H₂O)₉]⁴⁺ + C₂H₄NO₂⁻ ⇌ [Ce(C₂H₅NO₂)(OH)(H₂O)₅]³⁺ + 3 H₂O", "known_error": "Against 553 binding constants that were measured, or follow from measured constants, ωB97M-V's values with 12 outer waters were 2.5 powers of ten off on average (50% of their mean size), with a mean error of +1.8. The other methods' average misses were: PBE0-D3(BJ) 3.3, r²SCAN-D4 2.9, CCSD(T) 2.5 (on 131). Between like-charged cases that differ only in the ion or the ligand, the 2741 changes were off by 67% of their measured mean size, and 92% of the 1754 of a power of ten or more had the right sign. Within one oxidation state, the 2708 changes were off by 67% of their measured mean size, and 92% of the 1736 of a power of ten or more had the right sign. The check of ωB97M-V, whose marks were 2 powers of ten, 50% and 85%, was missed. For the 172 with a ligand that we class, like this one, as binding by two donors, the mean error was +2.3, with a standard deviation of 1.8. For the 3 with this case's charges, the mean error was +0.4. For the 20 with this ligand, the mean error was +0.5, with a standard deviation of 1.9. Too few have this ion to give an error for those.", "scatter": "Independent searches of one solute's outer waters scatter by about 6 kJ/mol, which here is a standard deviation of about 1.4 in the value.", "log₁₀ K of binding": {"ωB97M-V": 11.7, "PBE0-D3(BJ)": 15.8, "r²SCAN-D4": 12.0}, "agreement": "The 3 methods agree in sign, and span 4.1, or 35% of ωB97M-V's value. They share the structures and the model of the water, whose errors aren't in that spread."}, {"model": "with no outer waters", "equation": "[Ce(H₂O)₉]⁴⁺ + C₂H₄NO₂⁻ ⇌ [Ce(C₂H₅NO₂)(OH)(H₂O)₅]³⁺ + 3 H₂O", "known_error": "Against 553 binding constants that were measured, or follow from measured constants, ωB97M-V's values with no outer waters were 9.3 powers of ten off on average (185% of their mean size), with a mean error of +9.3. The other methods' average misses were: PBE0-D3(BJ) 10.0, r²SCAN-D4 10.1, LC-ωPBE-D3(BJ) 10.4, CCSD(T) 9.1 (on 188). Between like-charged cases that differ only in the ion or the ligand, the 2741 changes were off by 121% of their measured mean size, and 93% of the 1754 of a power of ten or more had the right sign. Within one oxidation state, the 2708 changes were off by 120% of their measured mean size, and 93% of the 1736 of a power of ten or more had the right sign. The check of ωB97M-V, whose marks were 2 powers of ten, 50% and 85%, was missed. For the 172 with a ligand that we class, like this one, as binding by two donors, the mean error was +9.8, with a standard deviation of 4.6. For the 3 with this case's charges, the mean error was +13.9. For the 20 with this ligand, the mean error was +7.0, with a standard deviation of 3.0. Too few have this ion to give an error for those.", "log₁₀ K of binding": {"ωB97M-V": 27.1, "PBE0-D3(BJ)": 29.4, "r²SCAN-D4": 28.1, "LC-ωPBE-D3(BJ)": 31.2}, "agreement": "The 4 methods agree in sign, and span 4.1, or 15% of ωB97M-V's value. They share the structures and the model of the water, whose errors aren't in that spread.", "in_another_continuum": {"ωB97M-V in C-PCM": 42.3}}], "free_energy's_parts_kJ_per_mol": {"ωB97M-V energy in a vacuum": -1771.5, "ωB97M-V SMD solvation": 1669.3, "B3LYP-D4 nuclear motion, with spin and symmetry": -52.2, "total with no outer waters": -154.5, "ωB97M-V change to the model with outer waters": 87.9, "total with 12 outer waters": -66.6}, "species": [{"species": "[Ce(H₂O)₉]⁴⁺", "spin": "singlet", "coordination_number": 9, "shape": "tricapped trigonal prismatic", "bonds_to_the_centre": [{"donor": "H₂O", "B3LYP-D4_lengths_Å": [2.429, 2.435, 2.435, 2.436, 2.44, 2.449, 2.452, 2.456, 2.459], "ωB97M-V_bond_orders": [0.47, 0.47, 0.47, 0.47, 0.46, 0.46, 0.44, 0.44, 0.44]}], "ωB97M-V_charges_e": {"Ce": 1.57, "H₂O, on average": 0.27}, "most_positive_proton": {"on": "O", "ωB97M-V_charge_e": 0.445, "B3LYP-D4_bond_length_Å": 0.973}, "ωB97M-V_levels_eV": {"highest filled": -12.824, "lowest empty": -3.709}, "ωB97M-V_dipole_D": 1.84, "ωB97M-V_SMD_solvation_energy_kJ_per_mol": -3161.9, "B3LYP-D4_zero_point_energy_kJ_per_mol": 577.0, "symmetry_number": 6, "searched": {"relaxations by the learned potential": 264, "constitutions ranked by DFT": 10, "forms that DFT began to relax": 6}, "other_forms": [{"form": "[Ce(H₂O)₈]⁴⁺", "spin": "singlet", "shape": "square antiprismatic", "donors": {"H₂O": 8}, "free_energy_above_it_with_no_outer_waters_kJ_per_mol": {"ωB97M-V": 5.7, "PBE0-D3(BJ)": -0.1, "r²SCAN-D4": 8.8, "LC-ωPBE-D3(BJ)": -2.1}}], "forms_compared_with_outer_waters": {"about": "Each is from its own search, and as DFT left it. Their free energies are by ωB97M-V and the learned potential's vibrations, and are unsure by about 10 kJ/mol. ", "forms": [{"form": "[Ce(H₂O)₉]⁴⁺", "spin": "singlet", "shape": "tricapped trigonal prismatic", "donors": {"H₂O": 9}, "free_energy_kJ_per_mol": 0}, {"form": "[Ce(H₂O)₈]⁴⁺", "spin": "singlet", "shape": "square antiprismatic", "donors": {"H₂O": 8}, "free_energy_kJ_per_mol": 7}]}, "its_clusters_with_outer_waters": [{"hydrogen_bonds_given_to_the_outer_waters": 18, "hydrogen_bonds_taken_from_them": 1, "ωB97M-V_charge_on_them_e": 1.22, "B3LYP-D4_bonds_to_the_centre_Å": {"H₂O": [2.387, 2.39, 2.406, 2.432, 2.459, 2.478, 2.481, 2.488, 2.496]}, "ωB97M-V_chemical_potential_less_that_with_no_outer_waters_kJ_per_mol": -79.1}, {"hydrogen_bonds_given_to_the_outer_waters": 18, "hydrogen_bonds_taken_from_them": 1, "ωB97M-V_charge_on_them_e": 1.19, "B3LYP-D4_bonds_to_the_centre_Å": {"H₂O": [2.365, 2.428, 2.446, 2.448, 2.453, 2.468, 2.47, 2.48, 2.505]}, "ωB97M-V_chemical_potential_less_that_with_no_outer_waters_kJ_per_mol": -78.7}]}, {"species": "C₂H₄NO₂⁻", "spin": "singlet", "most_positive_proton": {"on": "N", "ωB97M-V_charge_e": 0.298, "B3LYP-D4_bond_length_Å": 1.021}, "ωB97M-V_most_negative_donor's_charge_e": -0.8, "ωB97M-V_levels_eV": {"highest filled": -9.152, "lowest empty": 1.204}, "ωB97M-V_dipole_D": 8.14, "ωB97M-V_SMD_solvation_energy_kJ_per_mol": -314.9, "B3LYP-D4_zero_point_energy_kJ_per_mol": 174.2, "symmetry_number": 1, "searched": {"relaxations by the learned potential": 132, "constitutions ranked by DFT": 1, "forms that DFT began to relax": 1}, "its_clusters_with_outer_waters": [{"hydrogen_bonds_given_to_the_outer_waters": 0, "hydrogen_bonds_taken_from_them": 6, "ωB97M-V_charge_on_them_e": -0.44, "ωB97M-V_chemical_potential_less_that_with_no_outer_waters_kJ_per_mol": -21.5}, {"hydrogen_bonds_given_to_the_outer_waters": 0, "hydrogen_bonds_taken_from_them": 6, "ωB97M-V_charge_on_them_e": -0.46, "ωB97M-V_chemical_potential_less_that_with_no_outer_waters_kJ_per_mol": -17.7}, {"hydrogen_bonds_given_to_the_outer_waters": 0, "hydrogen_bonds_taken_from_them": 5, "ωB97M-V_charge_on_them_e": -0.42, "ωB97M-V_chemical_potential_less_that_with_no_outer_waters_kJ_per_mol": -10.9}]}, {"species": "[Ce(C₂H₅NO₂)(OH)(H₂O)₅]³⁺", "spin": "singlet", "coordination_number": 8, "shape": "distorted dodecahedral", "bonds_to_the_centre": [{"donor": "carboxyl O of C₂H₅NO₂", "B3LYP-D4_lengths_Å": [2.477, 2.503], "ωB97M-V_bond_orders": [0.44, 0.4]}, {"donor": "OH", "B3LYP-D4_lengths_Å": [2.049], "ωB97M-V_bond_orders": [1.39]}, {"donor": "H₂O", "B3LYP-D4_lengths_Å": [2.469, 2.475, 2.478, 2.5, 2.501], "ωB97M-V_bond_orders": [0.4, 0.39, 0.39, 0.38, 0.37]}], "ωB97M-V_charges_e": {"Ce": 1.49, "C₂H₅NO₂": 0.53, "H₂O, on average": 0.22, "OH": -0.14}, "the_ligands'_movable_protons_are_on": {"amine N": 1}, "most_positive_proton": {"on": "O", "ωB97M-V_charge_e": 0.44, "B3LYP-D4_bond_length_Å": 0.971}, "ωB97M-V_levels_eV": {"highest filled": -11.445, "lowest empty": -2.126}, "ωB97M-V_dipole_D": 15.08, "ωB97M-V_SMD_solvation_energy_kJ_per_mol": -1715.1, "B3LYP-D4_zero_point_energy_kJ_per_mol": 560.4, "symmetry_number": 1, "searched": {"relaxations by the learned potential": 880, "constitutions ranked by DFT": 137, "forms that DFT began to relax": 26}, "other_forms": [{"form": "[Ce(C₂H₅NO₂)(OH)(H₂O)₆]³⁺", "spin": "singlet", "shape": "tricapped trigonal prismatic", "donors": {"carboxyl O of C₂H₅NO₂": 2, "H₂O": 6, "OH": 1}, "the_ligands'_movable_protons_are_on": {"amine N": 1}, "free_energy_above_it_with_no_outer_waters_kJ_per_mol": {"ωB97M-V": 2.0, "PBE0-D3(BJ)": 9.6, "r²SCAN-D4": 0.7, "LC-ωPBE-D3(BJ)": 11.2}}, {"form": "[Ce(C₂H₅NO₂)(OH)(H₂O)₆]³⁺", "spin": "singlet", "shape": "dodecahedral", "donors": {"carboxyl O of C₂H₅NO₂": 1, "H₂O": 6, "OH": 1}, "the_ligands'_movable_protons_are_on": {"amine N": 1}, "free_energy_above_it_with_no_outer_waters_kJ_per_mol": {"ωB97M-V": 9.9, "PBE0-D3(BJ)": 7.7, "r²SCAN-D4": 8.3, "LC-ωPBE-D3(BJ)": 10.3}}], "B3LYP-D4_harmonic_wavenumbers_cm⁻¹": "19 40 46 55 71 76 83 97 98 101 111 111 119 122 127 129 145 146 150 159 178 202 205 229 236 252 259 283 291 300 314 327 340 360 367 464 468 470 471 489 518 532 591 686 895 918 1045 1102 1107 1329 1358 1403 1494 1514 1549 1553 1554 1560 1561 1574 1574 1583 3106 3172 3405 3484 3486 3732 3735 3737 3739 3740 3744 3818 3819 3819 3820 3823", "B3LYP-D4_atoms_Å": "Ce 0.000 0.000 0.000; N 2.924 -4.158 0.680; C 1.455 -4.033 0.846; C 0.976 -2.634 0.537; O -0.253 -2.372 0.670; O 1.788 -1.746 0.154; H 3.232 -5.117 0.894; H 3.222 -3.944 -0.282; H 0.960 -4.746 0.172; H 1.192 -4.290 1.881; O -2.429 -0.347 0.351; O 2.003 1.093 1.023; O 1.476 0.530 -1.948; O -0.342 0.204 2.443; O -0.732 -1.144 -2.061; O -0.608 1.924 -0.355; H 3.437 -3.522 1.308; H -3.031 0.143 -0.232; H -2.742 -1.267 0.352; H 2.850 0.658 0.829; H 2.127 2.030 0.801; H 2.032 -0.210 -2.246; H 2.086 1.271 -1.795; H -1.013 -0.380 2.834; H 0.450 0.118 2.999; H -0.731 -0.633 -2.888; H -1.589 -1.601 -2.024; H -0.617 2.361 -1.226", "its_clusters_with_outer_waters": [{"hydrogen_bonds_given_to_the_outer_waters": 14, "hydrogen_bonds_taken_from_them": 4, "ωB97M-V_charge_on_them_e": 0.72, "B3LYP-D4_bonds_to_the_centre_Å": {"carboxyl O of C₂H₅NO₂": [2.54, 2.597], "OH": [2.041], "H₂O": [2.453, 2.455, 2.483, 2.487, 2.503]}, "ωB97M-V_chemical_potential_less_that_with_no_outer_waters_kJ_per_mol": -34.8}], "the_first_cluster's_B3LYP-D4_atoms_Å": "Ce 0.000 0.000 0.000; N 2.896 -4.358 -0.144; C 1.449 -4.225 0.121; C 0.957 -2.793 0.072; O -0.230 -2.555 0.408; O 1.716 -1.848 -0.303; H 3.191 -5.361 -0.054; H 3.146 -4.030 -1.091; H 0.887 -4.810 -0.620; H 1.229 -4.636 1.116; O -2.408 -0.544 0.305; O 2.053 0.891 1.122; O 1.450 0.873 -1.817; O -0.200 -0.265 2.433; O -0.778 -0.883 -2.152; O -0.724 1.907 0.075; H 3.446 -3.778 0.526; H -2.684 -1.289 -0.279; H -2.585 -0.854 1.227; H 2.301 0.373 1.928; H 2.849 0.919 0.532; H 1.493 0.298 -2.618; H 2.390 1.013 -1.540; H -0.981 -0.795 2.733; H 0.609 -0.626 2.858; H -0.094 -1.115 -2.824; H -1.441 -1.610 -2.097; H -0.154 2.613 0.490; O 1.123 3.521 1.252; H 1.597 2.671 1.393; H 0.893 3.836 2.140; O 3.985 -2.231 1.446; H 4.945 -2.086 1.286; H 3.530 -1.711 0.761; O 6.645 -1.892 0.728; H 7.205 -1.271 1.220; H 7.160 -2.714 0.680; O 2.408 -0.820 3.207; H 3.057 -1.412 2.756; H 2.811 -0.562 4.049; O 5.599 -0.891 -1.622; H 6.057 -1.269 -0.833; H 6.301 -0.620 -2.233; O -2.812 -2.584 -1.515; H -2.632 -3.469 -1.161; H -3.615 -2.675 -2.051; O -2.026 -4.062 1.836; H -1.571 -4.695 2.412; H -1.316 -3.656 1.286; O 1.398 -1.038 -3.778; H 1.459 -0.924 -4.738; H 2.189 -1.559 -3.493; O 3.372 -2.351 -2.436; H 4.225 -1.888 -2.274; H 2.819 -2.074 -1.674; O -2.508 -1.590 2.828; H -2.431 -2.557 2.622; H -3.163 -1.495 3.535; O 3.950 1.101 -0.780; H 4.430 1.941 -0.822; H 4.584 0.401 -1.085; O 3.552 -7.075 0.087; H 4.116 -7.406 -0.631; H 4.034 -7.301 0.899"}], "run_times": ["a search by a learned potential (OrbMol-v2, with a cheap continuum), with single points by B3LYP-D4 in C-PCM water in PySCF, 5 runs (3 to 37 atoms): 18 to 1,707 s each on 8 vCPUs (AMD EPYC, Intel Xeon).", "relaxation of the likeliest forms by B3LYP-D4 in C-PCM water, in PySCF, 6 runs (31 to 37 atoms): 1,037 to 2,910 s each on 16 vCPUs (AMD EPYC, Intel Xeon).", "a search by a learned potential (OrbMol-v2, with a cheap continuum), with single points and forces by B3LYP-D4 in C-PCM water in PySCF, 3 runs (31 to 34 atoms): 611 to 2,302 s each on 8 vCPUs (AMD EPYC, Intel Xeon).", "relaxation of the likeliest forms by B3LYP-D4 in C-PCM water, in PySCF, 2 runs (3 to 9 atoms): 17 to 30 s each on 4 vCPUs (AMD EPYC).", "vibrations by B3LYP-D4 in C-PCM water, in PySCF, 2 runs (3 to 9 atoms): 5 to 64 s each on 4 vCPUs (AMD EPYC, Intel Xeon).", "def2-TZVPD single points in PySCF, in four functionals in SMD water, and in ωB97M-V also in C-PCM and a vacuum, 3 runs (3 to 25 atoms): 11 to 1,342 s each on 4 vCPUs (AMD EPYC).", "def2-TZVPD single points in PySCF, in four functionals in SMD water, and in ωB97M-V also in C-PCM and a vacuum, 11 runs (28 to 34 atoms): 669 to 1,782 s each on 8 vCPUs (AMD EPYC, Intel Xeon).", "vibrations by B3LYP-D4 in C-PCM water, in PySCF, 3 runs (25 to 28 atoms): 1,240 to 1,788 s each on 16 vCPUs (AMD EPYC, Intel Xeon).", "a search of outer waters by a learned potential (OrbMol-v2, with a cheap continuum), 9 runs (45 to 67 atoms): 724 to 1,985 s each on 32 vCPUs (AMD EPYC, Intel Xeon).", "relaxation with outer waters by B3LYP-D4 in C-PCM water, in PySCF, 11 runs (61 to 67 atoms): 1,048 to 6,894 s each on 32 vCPUs (AMD EPYC, Intel Xeon).", "a search of outer waters by a learned potential (OrbMol-v2, with a cheap continuum), with a closed-shell stand-in for the centre, 6 runs (61 to 67 atoms): 1,114 to 2,277 s each on 32 vCPUs (AMD EPYC, Intel Xeon).", "relaxation with outer waters in PySCF, with no result as it ran out of memory: 476 s on 16 vCPUs (AMD EPYC).", "relaxation with outer waters by B3LYP-D4 in C-PCM water, in PySCF (64 atoms): 1,196 s on 60 vCPUs (AMD EPYC).", "def2-TZVPD single points in PySCF, in three functionals in SMD water, 6 runs (61 to 67 atoms): 1,288 to 2,083 s each on 32 vCPUs (AMD EPYC, Intel Xeon).", "vibrations with outer waters by B3LYP-D4 in C-PCM water, in PySCF, 15 runs (45 to 64 atoms): 1,414 to 4,375 s each on 32 vCPUs (AMD EPYC, Intel Xeon).", "relaxation with outer waters by B3LYP-D4 in C-PCM water, in PySCF, 3 runs (45 atoms): 525 to 1,038 s each on 16 vCPUs (AMD EPYC).", "def2-TZVPD single points in PySCF, in three functionals in SMD water, 3 runs (45 atoms): 602 to 894 s each on 16 vCPUs (AMD EPYC).", "a search by a learned potential (OrbMol-v2, with a cheap continuum and a closed-shell stand-in for the centre), with single points and forces by B3LYP-D4 in C-PCM water in PySCF (34 atoms): 3,588 s on 8 vCPUs (AMD EPYC).", "vibrations by B3LYP-D4 in C-PCM water, in PySCF, 2 runs (31 atoms): 1,312 to 1,339 s each on 32 vCPUs (AMD EPYC)."]}